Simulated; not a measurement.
{"formula": "Ag4Zn", "space_group": "I4/m", "property": "plasma frequency and Fermi velocity", "method": {"name": "r²SCAN", "program": "The DFT code and BoltzTraP2 26.3.1", "known_error": "In our tests on 28 metals, its plasma frequencies missed the measured ones by 13% in the median and were mostly too high, most of all in the magnets Fe and FeSn, at 1.7 and 2.6 times the measured."}, "notes": ["BoltzTraP2 interpolated the bands from 352 irreducible k-points. The sums over the Fermi surface are at 300 K, without spin–orbit coupling. The plasma frequency is Drude's, unscreened. All electrons are taken to have one mean free path λ, which isn't calculated. Correlations that make electrons heavier are left out."], "values": {"plasma_frequency_eV": 9.09, "rms_fermi_velocity_1e5_m_per_s": 14.2, "resistivity_times_mean_free_path_1e-16_ohm_m2": 8.58, "lowest_plasma_frequency_eV": 9.04, "highest_plasma_frequency_eV": 9.11, "resistivity_times_mean_free_path_along_best_axis_1e-16_ohm_m2": 8.58, "resistivity_times_mean_free_path_along_worst_axis_1e-16_ohm_m2": 8.58}, "structure": {"cell": {"a": 6.382, "c": 4.087}, "sites": [["Ag", "8h", 0.202, 0.3964, 0], ["Zn", "2a", 0, 0, 0]], "relaxed_in": "r²SCAN", "starting_structure": "a calculated one from the Alexandria database"}, "ground_state": {"method": "r²SCAN", "program": "dft", "energy_above_hull_meV_per_atom": 16, "magnetic_order": "none"}, "notes_on_the_results": {"notes": ["The plasma frequency is 9.11 eV in the ab plane and 9.04 along c, with a root mean square of 9.09. On their own k-mesh, these sums have 0.26 states per eV and atom at the Fermi level."]}, "run_times": {"this_property": ["r²SCAN single point with band energies, 3 runs (5 atoms, 640 k-points): from 12 s (bands at 125 k-points) to 19 s (bands at 352 k-points) on 4 vCPUs (AMD EPYC), summing to 49 s.", "BoltzTraP2, band interpolation and Boltzmann transport, 2 runs (5 atoms, 4 bands): 9 s (125 irreducible k-points) and 10 s (352 irreducible k-points) on 4 vCPUs.", "Together these used 4.5 vCPU-minutes."]}}